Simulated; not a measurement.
{"formula": "CsK(ClO4)2", "space_group": "R-3m", "property": "refractive index and optical absorption", "method": {"name": "r²SCAN by independent particles, moved to HSE06's gap, without excitons, local fields, phonons or spin–orbit coupling", "program": "dft", "known_error": "In our tests on 54 crystals with direct gaps over 1.2 eV, it missed the refractive index measured below the gap by 3% on average, while Abbe numbers were about a quarter too high, and absorption near the edge was often only half the measured."}, "notes": ["The onsets share the error of HSE06's gap. In our tests on 19 crystals other than halides to which it gave over 6 eV, HSE06 missed the measured gap, mostly an edge of absorption, by 0.65 eV on average, and was usually too narrow.", "The remaining notes are on the crystal's structure and ground state.", "The gap in r²SCAN is typically 20 to 30% too narrow, by our tests."], "structure": {"cell": {"a": 5.724, "c": 21.769}, "sites": [["Cs", "3a", 0, 0, 0], ["K", "3b", 0, 0, 0.5], ["Cl", "6c", 0, 0, 0.2342], ["O", "6c", 0, 0, 0.1678], ["O", "18h", 0.1377, 0.8623, 0.2569]], "relaxed_in": "r²SCAN", "starting_structure": "a calculated one from the Materials Project"}, "values": {"refractive_index_at_long_wavelengths": 1.55, "electronic_permittivity": 2.39, "refractive_index_at_589_nm": 1.56, "birefringence_at_long_wavelengths": 0.003, "birefringence_at_589_nm": 0.003, "abbe_number": 78, "onset_of_direct_absorption_at_1_per_μm_eV": 8.91, "onset_above_band_gap_eV": 1.03, "onset_of_direct_absorption_at_10_per_μm_eV": 9.12, "direct_absorption_at_589_nm_per_μm": 0, "efficiency_of_an_ideal_solar_cell_0.5_μm_thick_by_direct_absorption_percent": 0.0}, "ground_state": {"method": "r²SCAN", "program": "dft", "energy_above_hull_meV_per_atom": 21, "magnetic_order": "none"}, "notes_on_the_results": {"notes": ["Every transition is moved up by 1.20 eV, which makes the least direct gap 7.89 eV, as in HSE06. That is also its band gap, to within 0.02 eV.", "The transition across r²SCAN's least direct gap, at Γ, is forbidden or nearly so: its Kane energy 2|p|²/m is under 0.01 eV. The first transition at that point whose mean Kane energy is 1 eV or more lies 1.49 eV higher.", "Direct absorption that is under 1 per μm, but can still matter in a thick piece, begins at the least direct gap of 7.89 eV.", "The polarisations' onsets lie close together: their spread, from where one reaches 1 per μm to where all do, is 0.04 eV.", "Up to 15 eV, the mean ε₂, smoothed, has peaks of 3.7 at 10.2 eV, 3.4 at 12.4 eV, 3.5 at 12.9 eV and 2.3 at 14.3 eV."]}, "run_times": {"this_property": ["HSE06 single point with band energies (12 atoms, 25 k-points, bands at 4 k-points): 9 s on 16 vCPUs (AMD EPYC).", "r²SCAN single point with independent-particle optics, 2 runs (12 atoms, 108 k-points): 7 s (1 k-point for the optics, 31 empty bands) and 2.2 min (48 empty bands) on 4 vCPUs (AMD EPYC).", "Together these used 12 vCPU-minutes."]}}